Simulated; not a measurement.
{"formula": "AgSbF6", "space_group": "Ia-3", "property": "point defect", "of": {"defect": "Mo on Sb's site"}, "method": {"name": "r²SCAN supercell at one k-point, searched from several starting structures in PBEsol, corrected for its size, and set against HSE06's band edges", "program": "VASP 6.6.1, with our DFT code for the band edges and the permittivity, and pydefect 0.10.1 for the correction"}, "notes": ["The band edges are HSE06's, by our DFT code, 3.7 eV apart. Aligned by the mean electrostatic potential, HSE06's valence-band top lies 1.08 eV below r²SCAN's, and its conduction-band bottom 0.55 eV above r²SCAN's, whose gap is 2.10 eV with the supercell's settings. These values leave out spin–orbit coupling, which narrows the ground state's gap by 0.15 eV. Unless it is said below, a deep level stays put while those edges move, so its depth changes by that edge's shift.", "Only the nearest neighbours are listed, so longer bonds may be left out.", "The remaining notes are on the crystal's structure and ground state.", "r²SCAN puts Cu's and Ag's filled d levels too high, so such a compound's gap is typically 1 to 2 eV too narrow, and can close.", "With spin–orbit coupling a gap in r²SCAN is usually too narrow, so it needn't be nearer the real one than the gap without."], "caution": "Some of these results are doubtful; see the notes after them.", "values": {"stable_charges": null, "transition_levels": null, "formation_energy_with_fermi_level_at_valence_band_top_eV": null, "formation_energy_with_fermi_level_in_mid_gap_eV": null}, "structure": {"cell": {"a": 9.72}, "sites": [["Ag", "8a", 0, 0, 0], ["Sb", "8b", 0.25, 0.25, 0.25], ["F", "48e", 0.1039, 0.1361, 0.3118]], "relaxed_in": "r²SCAN", "starting_structure": "a measured one from the Crystallography Open Database"}, "ground_state": {"method": "r²SCAN", "program": "our DFT code", "energy_above_hull_meV_per_atom": 0, "magnetic_order": "none"}, "notes_on_the_results": {"notes": ["Charges from +1 to −3 were calculated, in a supercell of 64 atoms whose images lie 9.7 Å apart. There, at one mean-value k-point, away from Γ, VASP relaxed 17 defect structures with PBEsol, and then, with r²SCAN, the best at each charge that the defect held. A relaxation stops, often at its first step in the second functional, once it is predicted to gain under 4 meV more in the first or 8 meV in the second, and that gain is counted. One that runs out of steps may have up to 50 meV left. The size correction (after Kumagai and Oba) uses a static permittivity taken as 10.2. In our DFT code's perturbation theory with r²SCAN a polar vibration is too near zero in frequency to fix the permittivity, and that vibration is taken as real and very soft.", "The defect's levels aren't settled, since at a charge of −1 a run didn't finish or didn't settle.", "The study goes on without counting those runs of the defect, so none of the numbers below is settled. As the Fermi level rises through the gap, the defect's charge goes from +1 to 0. (+1/0) lies 1.76 eV above the valence-band top and 1.97 eV below the conduction-band bottom. A missing state could only deepen the donor level.", "At a charge of +1, it has 6 F at 1.85 Å, where Sb had 6 F at 1.90 Å. At a charge of 0, with one unpaired electron and 89% of the atoms' spin on one Mo, it has 6 F at 1.90 Å, where Sb had 6 F at 1.90 Å.", "Formation energy, not settled: 0.23 eV with the Fermi level in mid-gap (−1.54 eV at the valence-band top and 0.23 eV at the conduction-band bottom), under the conditions of growth that favour the defect most, with chemical potentials, counted from the elements at 0 K, of −3.06 eV for Mo and −2.05 eV for Sb, in equilibrium with elemental Ag and solid MoF₆ from the Materials Project. Where the energy is below zero, the defect would form until it had moved the Fermi level.", "At a charge of +1 the defect can capture an electron from the conduction-band bottom, which frees 1.97 eV. Its luminescence isn't settled, since its levels aren't, so these numbers are only for information. The atoms then move, by 2.5 amu^½ Å in mass-weighted distance, and give 1.04 eV to phonons, so the emission peaks at 0.93 eV. Of that relaxation, 0.63 eV is the correction for the cell's size, mostly for the ions' polarisation beyond it. The motion and its forces are only those within the cell. By the forces that set off that motion, the phonons' mean energy is 72 meV, and so the Huang–Rhys factor is 14. That makes the band 0.64 eV wide at half its height in the cold, and 0.68 eV at 300 K. The two states' parabolas cross 0.21 eV up, which is the classical barrier to capture without light. Any error in HSE06's gap passes into these energies.", "At a charge of −1 at least one starting structure didn't settle, or rearranged the whole cell, and is left out. Where Mo has a partly filled d or f shell, its levels are less sure, since r²SCAN misplaces such a shell.", "The remaining notes are on the crystal's structure and ground state.", "Learned potentials relaxed some other structures of this formula and put them higher, and DFT didn't calculate them, so one may still be lower.", "The ground state's band edges weren't searched for again with spin–orbit coupling, so its gap with that may be too wide."], "on_the_method": {"known_error": "Twenty donors' levels were 0.15 eV from measured ones on average, but the seven deeper than 0.1 eV were 0.4 off and the worst 1.4; formation energies were 0.5 eV off for Schottky and Frenkel pairs, nearly all in halides, and a like calculation of neutral oxygen vacancies was 0.8 eV off."}}, "run_times": {"this_property": ["Our DFT code, r²SCAN single point (32 atoms, 5×5×5 k-mesh): 13 s on 16 vCPUs (Intel Xeon).", "Our DFT code, HSE06 single point (32 atoms, 3×3×3 k-mesh): 46 s on 16 vCPUs (Intel Xeon).", "Our DFT code, r²SCAN single point with band energies (32 atoms, 4×4×4 k-mesh, bands at 4 k-points): 21 s on 4 vCPUs (Intel Xeon).", "Our DFT code, r²SCAN DFPT Γ-point phonons, permittivity and Born charges with their ground state (32 atoms, 32 k-points, further k-points of its own for the field's response): 2.2 min on 16 vCPUs (AMD EPYC).", "pydefect, finite-size charge corrections, 18 runs: 1 to 3 s each on 4 vCPUs, summing to 37 s.", "Its runs, timed or not, include those on the perfect crystal, and any on an element, but not those behind its hull of competing phases."]}}